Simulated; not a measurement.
{"formula": "PtRhO2", "space_group": "R-3m", "property": "orbital make-up of the electronic states", "method": {"name": "r²SCAN, with Löwdin's projections of the states", "program": "our DFT code", "known_error": "In our tests on 61 crystals, our DFT code and VASP agreed within 0.05 eV on a centre and 1 point on a share nine times in ten, but another choice of orbitals often changes a share by 10 to 60% of itself, and typically moves a centre by 0.1 eV, or by 0.3 for an early metal's d and 0.7 for a metal's p."}, "notes": ["Our DFT code projects the states on free atoms' orbitals, made orthogonal by Löwdin's method, and our own script averages over energy, so counts and shares are approximate.", "A shell's centre is the mean energy of the middle 80% of its filled states, over all its element's atoms, and its marks are the means around their 10% and 90% points. Its count includes its share of the bonds, so a formally empty shell has one too.", "What a shell has below the lowest energy that is counted, as in the 2s bands of N, O and F, is left out, so its count can be short.", "Energies are from the Fermi level, and states are counted down to −12 eV. A shell may have gaps between its marks, so its centre is a mean and needn't be a level. Weight in a distant band can pull a mark far out, and the centre too.", "Densities of states are of both spins, and are converged to about 5%, except beside narrow peaks and in dips. Those at the Fermi level are averaged over about 0.1 eV, so beside a steep edge they take in its tail.", "The rest of the states lies in shells that aren't named, such as most elements' outer s, or in no orbital, as between the atoms. Most metals' empty p shells aren't projected on, so their neighbours' counts and shares take in part of that weight.", "These states are calculated without spin–orbit coupling, which would split Pt 5d."], "structure": {"cell": {"a": 3.001, "c": 18.271}, "sites": [["Pt", "3a", 0, 0, 0], ["Rh", "3b", 0, 0, 0.5], ["O", "6c", 0, 0, 0.1092]], "relaxed_in": "r²SCAN", "starting_structure": "a calculated one from the Alexandria database"}, "values": {"filled_shells": {"Pt 5d": {"electrons_per_atom": 8.6, "centre_eV": -2.68, "lower_mark_eV": -5.9, "upper_mark_eV": -1.0}, "Rh 4d": {"electrons_per_atom": 7.3, "centre_eV": -2.98, "lower_mark_eV": -7.6, "upper_mark_eV": -1.0}, "O 2p": {"electrons_per_atom": 4.9, "centre_eV": -6.13, "lower_mark_eV": -8.3, "upper_mark_eV": -2.1}}, "states_at_the_fermi_level_per_eV_per_atom": 0.092, "mean_states_per_eV_per_atom_in_ranges_from_the_fermi_level": {"−1.5 to 0 eV": 0.87, "−0.3 to 0 eV": 0.11, "0 to 0.3 eV": 0.097, "0 to 1.5 eV": 0.22}, "shares_at_the_fermi_level_percent": {"Pt 5d": 69, "O 2p": 5, "Rh 4d": 3, "the rest": 22}, "states_at_the_fermi_level_per_eV_per_atom_of_its_element": {"Pt 5d": 0.26, "Rh 4d": 0.012, "O 2p": 0.009}}, "ground_state": {"method": "r²SCAN", "program": "our DFT code", "energy_above_hull_meV_per_atom": 4, "magnetic_order": "none"}, "notes_on_the_results": {"notes": ["Within 1.5 eV of the Fermi level the density of states, per eV and atom and averaged over about 0.1 eV, is highest (1.70) at −1.15 eV. It stays above half of that from −1.48 to −0.68 eV. Within 1.5 eV of the Fermi level it is lowest (0.092) at the Fermi level."]}, "run_times": {"this_property": ["Our DFT code, r²SCAN single point with density of states (4 atoms, 14×14×14 k-mesh, 25×25×25 k-mesh for the density of states): 13 s on 16 vCPUs (AMD EPYC)."]}}